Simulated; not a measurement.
{"formula": "In2O(TeO3)2", "space_group": "C2/c", "property": "orbital make-up of the electronic states", "method": {"name": "r²SCAN, with Löwdin's projections of the states", "program": "our DFT code", "known_error": "In our tests on 61 crystals, our DFT code and VASP agreed within 0.05 eV on a centre and 1 point on a share nine times in ten, but another choice of orbitals often changes a share by 10 to 60% of itself, and typically moves a centre by 0.1 eV, or by 0.3 for an early metal's d and 0.7 for a metal's p."}, "notes": ["Our DFT code projects the states on free atoms' orbitals, made orthogonal by Löwdin's method, and our own script averages over energy, so counts and shares are approximate.", "A shell's centre is the mean energy of the middle 80% of its filled states, over all its element's atoms, and its marks are the means around their 10% and 90% points. Its count includes its share of the bonds, so a formally empty shell has one too.", "What a shell has below the lowest energy that is counted, as in the 2s bands of N, O and F, is left out, so its count can be short.", "Energies are from the valence-band top, and states are counted down to −12 eV, or −17 for In 5s and Te 5s. A shell may have gaps between its marks, so its centre is a mean and needn't be a level. Weight in a distant band can pull a mark far out, and the centre too.", "The shares of the highest filled and the lowest empty state are means over any states that are degenerate with them. Those within 0.3 eV can differ, since a flatter band nearby can outweigh that state.", "The rest of the states lies in shells that aren't named, such as most elements' outer s, or in no orbital, as between the atoms.", "These states are calculated without spin–orbit coupling, which would split In 5p and Te 5p.", "The remaining notes are on the crystal's structure and ground state.", "The gap in r²SCAN is typically 20 to 30% too narrow, by our tests."], "structure": {"cell": {"a": 9.394, "b": 8.201, "c": 9.957, "beta": 115.02}, "sites": [["In", "8f", 0.1326, 0.0752, 0.441], ["Te", "8f", 0.214, 0.2536, 0.8015], ["O", "4e", 0, 0.9272, 0.25], ["O", "8f", 0.0991, 0.1209, 0.0789], ["O", "8f", 0.1913, 0.4264, 0.0791], ["O", "8f", 0.2237, 0.2874, 0.3573]], "relaxed_in": "r²SCAN", "starting_structure": "a calculated one from the Alexandria database"}, "values": {"filled_shells": {"In 5s": {"electrons_per_atom": 0.5, "centre_eV": -5.49, "lower_mark_eV": -7.3, "upper_mark_eV": -3.1}, "In 5p": {"electrons_per_atom": 0.7, "centre_eV": -3.85, "lower_mark_eV": -6.0, "upper_mark_eV": -1.8}, "Te 5s": {"electrons_per_atom": 1.4, "centre_eV": -8.39, "lower_mark_eV": -10.4, "upper_mark_eV": -0.8}, "Te 5p": {"electrons_per_atom": 1.9, "centre_eV": -4.34, "lower_mark_eV": -6.1, "upper_mark_eV": -1.2}, "O 2p": {"electrons_per_atom": 4.9, "centre_eV": -2.8, "lower_mark_eV": -5.8, "upper_mark_eV": -0.8}}, "shares_within_0.3_eV_of_the_valence_band_top_percent": {"O 2p": 81, "Te 5s": 9, "Te 5p": 7, "In 5p": 1, "the rest": 3}, "shares_within_0.3_eV_of_the_conduction_band_bottom_percent": {"Te 5p": 35, "In 5s": 23, "O 2p": 18, "In 5p": 5, "Te 5s": 1, "the rest": 17}, "shares_of_the_highest_filled_state_percent": {"O 2p": 82, "Te 5s": 10, "Te 5p": 6, "the rest": 2}, "shares_of_the_lowest_empty_state_percent": {"Te 5p": 36, "In 5s": 27, "O 2p": 14, "In 5p": 4, "Te 5s": 1, "the rest": 17}}, "ground_state": {"method": "r²SCAN", "program": "our DFT code", "energy_above_hull_meV_per_atom": 96, "magnetic_order": "none"}, "run_times": {"this_property": ["Our DFT code, r²SCAN single point with density of states (22 atoms, 5×5×5 k-mesh, 10×10×10 k-mesh for the density of states): 74 s on 16 vCPUs (AMD EPYC)."]}}